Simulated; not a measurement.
{"formula": "Ni2PdF6", "space_group": "P4_2/mnm", "property": "lattice thermal conductivity", "of": {"temperature_K": 300}, "method": {"name": "the phonons' Boltzmann equation with three-phonon, four-phonon and isotope scattering but none by spins, and wave-like tunnelling between branches, on forces from r²SCAN+U", "program": "The DFT code, phono3py 4.13 and FourPhonon 1.3, with our own scripts for the force constants", "known_error": "In our test of r²SCAN near 300 K on 44 crystals that are bonded in three dimensions, it lay typically 13% above single crystals' measured values and 50% above polycrystals', and one in ten was off by a factor of 2. None of those was a metal or a magnet, or held hydrogen."}, "notes": ["Ni and Pd are ordered here on sites with like surroundings, over which a real sample may mix them at random. The conductivity is the ordered model's. Scattering by disorder is left out, so the disordered alloy's may be several times lower, above all where it mixes unlike masses.", "The conductivity is a mean over directions, for the perfect lattice as it is at 0 K, whether or not that survives to this temperature.", "The force constants were fitted to the forces in 66 randomly displaced supercells, with Born charges found by perturbation theory with PBEsol+U, on the crystal as relaxed in that, with a U of 6.2 eV on Ni and 3.5 eV on Pd.", "The forces are those of the antiferromagnetic state that was calculated, at 0 K. Heat that the spins carry is left out, and so is their scattering of phonons. That scattering would lower the lattice's part, above all where the spins are disordered. In our test at 300 K, MnF₂, MnO and MnTe, and NiO and Fe₂O₃ with a U, came out at 0.7 to 1.4 times their measured conductivities, but Cr₂O₃ at 3.4 times.", "The strongest bonds set the cubic forces' share, which says little of a loosely held atom.", "The carriers' medians are weighted by the heat that each mode carries, and that of the free path needn't be the product of the other two. These medians follow whichever modes still carry the heat, so more scattering can raise them.", "Branches are counted from the lowest at each wavevector.", "The phonons' mesh has 405 wavevectors, and a listed mode's share of the heat is that of all its equivalent wavevectors together. The modes nearest Γ also stand for the longer waves that the mesh misses, so their shares, and those of the lowest frequencies, depend on the mesh.", "Tunnelling between branches is in the conductivity, and is left out of the shares of the heat and of the medians.", "An element's sites are numbered in the order in which the structure lists them.", "The heat capacity and the diffusivity too are the vibrations' alone.", "Wavevectors q are in the reciprocal axes of the conventional cell.", "The remaining notes are on the crystal's structure and ground state.", "r²SCAN+U can choose the wrong magnetic order, or give one to a crystal that really has none."], "caution": "The crystal's structure or ground state is in some doubt; see the notes after the results.", "values": {"conductivity_W_per_m_K": 8.9, "conductivity_by_axis_W_per_m_K": {"a": 8.2, "b": 8.2, "c": 10}, "isotopically_pure_conductivity_W_per_m_K": 9.1, "conductivity_in_100_nm_grains_W_per_m_K": 6.4, "conductivity_by_axis_within_one_100_nm_grain_W_per_m_K": {"a": 6.0, "b": 6.0, "c": 7.4}, "frequency_below_which_heat_is_carried_in_100_nm_grains_cm-1": {"50%": 86, "90%": 187}, "percent_of_heat_by_the_lowest_three_branches_in_100_nm_grains": 49, "lattice_thermal_diffusivity_mm2_per_s": 3.1, "isochoric_heat_capacity_MJ_per_m3_K": 2.92, "heat_carriers": {"median_free_path_nm": 24, "median_speed_km_per_s": 2.5, "median_lifetime_ps": 8.7, "percent_of_heat_capacity_that_carries_half_the_heat": 2.1}, "frequency_below_which_heat_is_carried_cm-1": {"50%": 76, "90%": 174}, "percent_of_heat_by_frequency_cm-1": {"0 to 25": 8, "25 to 50": 24, "50 to 75": 18, "75 to 100": 20, "100 to 125": 11, "125 to 150": 5, "150 to 175": 5, "175 to 200": 4, "200 to 225": 2, "over 225": 4}, "percent_of_heat_by_branch": {"1": 27, "2": 22, "3": 10, "4": 7, "5": 4, "6": 6, "7 to 54": 24}, "modes_that_carry_the_most_heat": [{"branch": 1, "at": "q = (1/9, 0, 0)", "equivalent_wavevectors": 4, "frequency_cm-1": 19, "speed_km_per_s": 2.5, "lifetime_ps": 110, "percent_of_heat": 2.9}, {"branch": 1, "at": "q = (1/9, 0, 1/5)", "equivalent_wavevectors": 8, "frequency_cm-1": 27, "speed_km_per_s": 2.6, "lifetime_ps": 58, "percent_of_heat": 2.8}, {"branch": 2, "at": "q = (1/9, 0, 1/5)", "equivalent_wavevectors": 8, "frequency_cm-1": 36, "speed_km_per_s": 3.7, "lifetime_ps": 26, "percent_of_heat": 2.4}, {"branch": 2, "at": "q = (1/9, 1/9, 1/5)", "equivalent_wavevectors": 8, "frequency_cm-1": 41, "speed_km_per_s": 3.3, "lifetime_ps": 33, "percent_of_heat": 2.3}, {"branch": 3, "at": "q = (0, 0, 1/5)", "equivalent_wavevectors": 2, "frequency_cm-1": 44, "speed_km_per_s": 6.1, "lifetime_ps": 30, "percent_of_heat": 2.1}, {"branch": 2, "at": "q = (1/9, 0, 0)", "equivalent_wavevectors": 4, "frequency_cm-1": 33, "speed_km_per_s": 4.1, "lifetime_ps": 30, "percent_of_heat": 2.1}, {"branch": 1, "at": "q = (2/9, 1/9, 1/5)", "equivalent_wavevectors": 16, "frequency_cm-1": 42, "speed_km_per_s": 3.0, "lifetime_ps": 18, "percent_of_heat": 1.8}, {"branch": 6, "at": "q = (1/9, 0, 2/5)", "equivalent_wavevectors": 8, "frequency_cm-1": 94, "speed_km_per_s": 5.5, "lifetime_ps": 10, "percent_of_heat": 1.7}], "heat_capacity_weighted_anharmonic_linewidth_percent_of_frequency": 1.6, "cubic_forces_at_classical_thermal_displacements_percent_of_harmonic": 21, "four_phonon_percent_of_heat_carrying_phonons_scattering": 9, "tunnelling_percent_of_conductivity": 5}, "structure": {"cell": {"a": 4.788, "c": 9.483}, "sites": [["Ni", "4e", 0, 0, 0.3327], ["Pd", "2a", 0, 0, 0], ["F", "4f", 0.3166, 0.3166, 0], ["F", "8j", 0.296, 0.296, 0.3226]], "relaxed_in": "r²SCAN+U (U = 2.4 eV on Ni)", "starting_structure": "a calculated one from the Alexandria database"}, "ground_state": {"method": "r²SCAN+U", "program": "dft", "energy_above_hull_meV_per_atom": 16, "magnetic_order": "antiferromagnetic"}, "notes_on_the_results": {"notes": ["The conductivity would be 11% higher without four-phonon scattering, and 2% lower in the relaxation-time approximation.", "Our own correction for the longest sound waves, which phono3py's mesh samples poorly, gives 10% of the conductivity.", "The grains' walls are taken to scatter every phonon. The conductivity in grains includes 0.41 W/(m K) of tunnelling, which was calculated again with the walls' scattering added to the modes' widths. The values by axis within one grain include tunnelling.", "Tunnelling isn't calculated again for the mean values without four-phonon scattering and with one isotope of each element, but is held at 0.41 W/(m K).", "By the fitted force constants, the lowest optical mode at Γ is 44 cm⁻¹, moving the atoms mostly perpendicular to c, with 100% of its kinetic energy on F (67% on F2 and 33% on F1); and the lowest mode of the waves that double the cell, at Z, is 41 cm⁻¹, moving the atoms mostly perpendicular to c, with 34% of its kinetic energy on F (25% on F2), 33% on Ni and 33% on Pd. A mode can be low because its atoms are heavy, so these shares needn't show which atom is held most loosely.", "A separate calculation of its harmonic spectrum, by frozen waves, found no imaginary mode at its own wavevectors.", "The remaining notes are on the crystal's structure and ground state.", "The crystal has moments on Pd, which has no U, and in our tests on such compounds the gap in r²SCAN+U was typically a third of HSE06's."]}, "run_times": {"this_property": ["Drawing of randomly displaced supercells: 2 s on 4 vCPUs (AMD EPYC).", "r²SCAN+U single point, 70 runs (spin-polarised): from 17 s (72 atoms, 4 k-points) to 62 s (90 atoms, 2×2×2 k-mesh) on 16 vCPUs, summing to 38 min.", "PBEsol+U single point, 2 runs (18 atoms, spin-polarised): 16 s (75 k-points) and 23 s (192 k-points) on 4 vCPUs (AMD EPYC).", "PBEsol+U relaxation (18 atoms, 75 k-points, spin-polarised, 5 steps): 10 s on 16 vCPUs (AMD EPYC).", "PBEsol+U single point with band energies, 6 runs (18 atoms, 192 k-points, spin-polarised): from 9 s (bands at 9 k-points) to 30 s (bands at 20 k-points) on 16 vCPUs, summing to 88 s.", "PBEsol+U DFPT permittivity and Born charges with their ground state (18 atoms, 64 k-points, further k-points of its own for the field's response, spin-polarised): 47 s on 16 vCPUs (AMD EPYC).", "phono3py and FourPhonon, phonon Boltzmann transport with three-phonon scattering and randomly sampled four-phonon processes, after a fit of force constants to given forces (18 atoms, 405 three-phonon q-points): 2.8 min on 16 vCPUs (AMD EPYC).", "Together these used 12 vCPU-hours."]}}